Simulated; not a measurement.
{"formula": "BaSr2MgSi2O8", "space_group": "P-3m1", "property": "point defect", "of": {"defect": "Co on Mg's site"}, "method": {"name": "r²SCAN supercell at one k-point, searched from several starting structures in PBEsol, relaxed in VASP, given its energies by single points in our DFT code, corrected for its size, and set against HSE06's band edges", "program": "VASP 6.6.1 for the supercells' structures, with our DFT code for their energies, our DFT code for the band edges and the permittivity, and pydefect 0.10.1 for the correction", "known_error": "Twenty-nine levels of Ti to Cu, nearly all in tetrahedral semiconductors, were 0.2 eV from measured ones on average, but both in gaps of over 3.5 eV were 0.8 too high; formation energies were 0.5 eV off for Schottky and Frenkel pairs, nearly all in halides, and a like calculation of neutral oxygen vacancies was 0.8 eV off. All those tests but the oxygen vacancies' had VASP's energies for the supercells, and not our DFT code's. The cells weren't relaxed again in our DFT code, which would usually change the energies only slightly. A capture's relaxation and emission peak are more sensitive to that."}, "notes": ["Charges from +3 to −1 were calculated, in a supercell of 84 atoms whose images lie 9.5 Å apart. There, at one mean-value k-point, away from Γ, VASP relaxed 27 defect structures with PBEsol, and then, with r²SCAN, the best at each charge that the defect held. A relaxation stops, often at its first step in the second functional, once it is predicted to gain under 4 meV more in the first or 8 meV in the second, and that gain is counted. One that runs out of steps may have up to 50 meV left. The size correction (after Kumagai and Oba) uses a static permittivity of 9.8 to 18.4 by axis.", "The remaining notes are on the crystal's structure and ground state.", "The gap in r²SCAN is typically 20 to 30% too narrow, by our tests."], "caution": "Some of these results are doubtful; see the notes after them.", "structure": {"cell": {"a": 5.495, "c": 7.02}, "sites": [["Ba", "1a", 0, 0, 0], ["Sr", "2d", "1/3", "2/3", 0.3381], ["Mg", "1b", 0, 0, 0.5], ["Si", "2d", "1/3", "2/3", 0.7706], ["O", "2d", "1/3", "2/3", 0.9988], ["O", "6i", 0.1751, 0.8249, 0.6771]], "relaxed_in": "r²SCAN", "starting_structure": "a calculated one from the Materials Project"}, "values": {"host_band_gap_eV": 6.66, "stable_charges": [1, 0, -1], "further_charges_may_be_stable": true, "transition_levels": [{"charges": "+1/0", "above_valence_band_eV": 1.67, "below_conduction_band_eV": 4.99}, {"charges": "0/-1", "above_valence_band_eV": 4.55, "below_conduction_band_eV": 2.11}], "formation_energy_with_fermi_level_at_valence_band_top_eV": {"+3": null, "+1": -1.38, "0": 0.28, "-1": 4.83}, "formation_energy_with_fermi_level_in_mid_gap_eV": 0.28, "growth_for_these_energies": {"favours_the_defect": "most", "chemical_potentials_from_elements_at_0_K_eV": {"Co": 0.0, "Mg": -3.94}, "in_equilibrium_with": ["elemental Co", "solid BaSrSiO₄ (structure by analogy)", "solid Co₃O₄ from the Materials Project", "solid SrSiO₃ from the Materials Project"]}, "unpaired_electrons": {"+1": 4, "0": 3, "-1": 2}, "capture_of_a_carrier": {"charge_before": -1, "captures": "hole", "zero_phonon_line_eV": 4.55, "relaxation_energy_eV": null, "mean_phonon_energy_meV": null, "huang_rhys_factor": null, "classical_barrier_to_nonradiative_capture_eV": null, "emission_peak_if_radiative_eV": null, "emission_width_at_300_K_eV": null}}, "ground_state": {"method": "r²SCAN", "program": "our DFT code", "energy_above_hull_meV_per_atom": 0, "magnetic_order": "none"}, "notes_on_the_results": {"notes": ["Aligned by the mean electrostatic potential, HSE06's valence-band top lies 0.80 eV below r²SCAN's, and its conduction-band bottom 0.13 eV above r²SCAN's, whose gap is 5.74 eV with the supercell's settings. Unless it is said below, a deep level stays put while those edges move, so its depth changes by that edge's shift.", "The formation energies and levels are from single points in our DFT code with r²SCAN, at the same k-point, on the structures that VASP relaxed: the perfect cell's and the defect's at charges of +3, +1, 0 and −1. The elements' energies are our DFT code's too, as the chemical potentials are. The structures, the spins, the orbitals that decide which states count and the relaxation that follows a capture are VASP's. So are r²SCAN's own gap and band edges above, and the energy by which the perfect crystal traps a carrier, which therefore compares only roughly with the energies here. Any other structure's energy is VASP's, plus the two codes' difference at the nearest of those charges.", "At a charge of +1, with four unpaired electrons and 79% of the atoms' spin on one Co, it has 6 O at 1.97 to 2.04 Å, where Mg had 6 O at 2.08 Å. At a charge of 0, with three unpaired electrons and 91% of the atoms' spin on one Co, it has 6 O at 2.10 Å, where Mg had 6 O at 2.08 Å. At a charge of −1, with two unpaired electrons and 94% of the atoms' spin on one Co, it has 6 O at 2.19 Å, where Mg had 6 O at 2.08 Å.", "At a charge of −1 the defect can capture a hole from the valence-band top, which frees 4.55 eV. The energy that the atoms then give to phonons is too sensitive to the small forces that were left on the initial structure, so it isn't given, and nor is what follows from it. Any error in HSE06's gap passes into these energies. Transitions within Co's own d or f shells weren't calculated. The hole is taken from its band's edge, though by this method it first traps itself in this crystal, by 0.92 eV, which would lower the zero-phonon line by as much.", "Where Co has a partly filled d or f shell, its levels are less sure, since r²SCAN misplaces such a shell. At a charge of +3 a state with two unpaired electrons lay lowest in PBEsol, but had some of its charge in a band. So the one that was kept, with no unpaired electrons, may be an excited state, and that charge more stable than it seems.", "These further numbers aren't settled. A state at a charge of +2 isn't counted, since some of the charge is in a band. If it is counted, then by r²SCAN's own states, at +3, +2, +1, 0 and −1, (+2/+1) lies 0.18 eV above the valence-band top. A carrier in a wide orbital is counted from its band edge there, and moves with it from r²SCAN to HSE06. The energy of so spread a hole depends on the cell. At its one k-point, the perfect crystal's highest filled level lies 0.05 eV below the valence-band top.", "O₂ is taken as no richer than at 1000 K and 1 bar, and all else is at 0 K. With the Fermi level near enough to the valence-band top, or less than 1.83 eV below the conduction-band bottom, its energy is below zero, so it would form until it had pushed the Fermi level back.", "Only the nearest neighbours are listed, so longer bonds may be left out. HSE06 often makes so wide a gap too narrow, by a few tenths of an eV or, in the widest, by over 2 eV, so levels may lie further from one edge or both than is given, and one just inside the true gap may be missed. The edges' error also passes into the formation energies of charged states, and of those with a shallow or localised carrier.", "At one or more charges, the potentials at the distant atoms, on which the correction for the supercell's size is aligned, disagree among themselves. So that correction is unusually uncertain there, and the values that it's likeliest to spoil aren't given."]}, "run_times": {"this_property": ["Our DFT code, r²SCAN single point, 6 runs: from 6 s (14 atoms, 72 k-points) to 6.0 min (84 atoms, 1 k-point, spin-polarised, charged cell) on 4 vCPUs, summing to 19 min.", "Our DFT code, HSE06 single point (14 atoms, 36 k-points): 16 s on 16 vCPUs (AMD EPYC).", "Our DFT code, r²SCAN single point with band energies (14 atoms, 108 k-points, bands at 4 k-points): 10 s on 4 vCPUs (AMD EPYC).", "Our DFT code, r²SCAN DFPT Γ-point phonons, permittivity and Born charges with their ground state (14 atoms, 72 k-points, further k-points of its own for the field's response): 21 s on 16 vCPUs (AMD EPYC).", "pydefect, finite-size charge corrections, 31 runs: 2 to 4 s each on 4 vCPUs, summing to 84 s.", "Its runs, timed or not, include those on the perfect crystal, and any on an element, but not those behind its hull of competing phases."]}}